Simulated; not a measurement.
{"formula": "Ba8IrPtAu2", "space_group": "P2/m", "property": "Mössbauer parameters", "of": {"nucleus": "193Ir"}, "method": {"name": "r²SCAN", "program": "dft", "known_error": "These runs use's own PAW data, which differ from the ground state's."}, "notes": ["Spin–orbit coupling is left out, which can move the gradients at and beside Ir, Pt and Au. In our tests it moved some heavy elements' by next to nothing, and Bi's in Bi₂Se₃ by over half."], "structure": {"cell": {"a": 7.589, "b": 9.416, "c": 7.656, "beta": 90.67}, "sites": [["Ba", "2m", 0.2726, 0, 0.2946], ["Ba", "2n", 0.2804, 0.5, 0.3019], ["Ba", "4o", 0.2005, 0.2432, 0.8195], ["Ir", "1a", 0, 0, 0], ["Pt", "1b", 0, 0.5, 0], ["Au", "2l", 0.5, 0.2483, 0.5]], "relaxed_in": "r²SCAN", "starting_structure": "a calculated one from the Alexandria database"}, "values": {"sites": {"Ir": {"isomer_shift_mm_per_s": 3.09, "quadrupole_splitting_mm_per_s": -0.91, "Vzz_1e21_V_per_m2": -5.87, "asymmetry": 0.05, "Vzz_axis": "at 88° to its shortest bond (to Ba)"}}}, "ground_state": {"method": "r²SCAN", "program": "dft", "energy_above_hull_meV_per_atom": null, "magnetic_order": "none"}, "notes_on_the_results": {"notes": ["The parameters are for atoms at rest. Velocities are for the γ ray of 73 keV. The splitting has the sign of eQVzz, for the ground level's tabulated quadrupole moment Q of +751 mb (Stone, IAEA, INDC(NDS)-0833, 2021).", "By Löwdin's projections in the DFT code, Ir's d orbitals hold 8.35 electrons, and dxy + dx²−y² − (dxz + dyz)/2 − dz² is −0.03, with z along the axis of Vzz. These counts move charge from anions to cations, so they compare only between sites with like neighbours, and to about 0.03 electron. A positive imbalance makes Vzz more positive, but uneven p orbitals, which aren't counted, often outweigh it.", "The isomer shift is against Ir metal, from the density at the nucleus by a straight line that is fitted to the measured shifts of 7 sites. So few sites make the known error itself unsure, and five of them are complex ions, which we calculated in salts of our own choice.", "The remaining notes are on the crystal's structure and ground state.", "We don't give the energy above the hull, which is in doubt."]}, "run_times": {"this_property": ["r²SCAN single point with electric field gradients (12 atoms, 360 k-points): 3.5 min on 4 vCPUs (Intel Xeon).", "r²SCAN single point with electric field gradients on a coarser k-mesh as a check (12 atoms, 160 k-points): 69 s on 4 vCPUs (Intel Xeon).", "r²SCAN single point (12 atoms, 160 k-points): 25 s on 16 vCPUs (AMD EPYC).", "Together these used 25 vCPU-minutes."]}}